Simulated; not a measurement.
{"formula": "Sr3Ti2NbO9", "space_group": "P-3m1", "property": "band gap", "method": {"name": "HSE06, without phonons or spin–orbit coupling", "program": "dft", "known_error": "In our tests HSE06 closed several narrow gaps, of up to 0.3 eV, and an optical one of 0.75 eV. A zero can also be false where the real crystal has a lower symmetry."}, "notes": ["No moments were allowed, so a gap that needs them would be missed.", "The calculation keeps the crystal's symmetry, so it could miss a gap that needs orbitals or charges to order, or atoms to pair."], "caution": "The crystal's structure or ground state is in some doubt; see the notes after the results.", "values": {"band_gap_eV": 0.0}, "structure": {"cell": {"a": 5.591, "c": 6.855}, "sites": [["Sr", "1a", 0, 0, 0], ["Sr", "2d", "1/3", "2/3", 0.3278], ["Ti", "2d", "1/3", "2/3", 0.8397], ["Nb", "1b", 0, 0, 0.5], ["O", "3e", 0.5, 0, 0], ["O", "6i", 0.1677, 0.8323, 0.6682]], "relaxed_in": "r²SCAN+U (U = 1.4 eV on Ti)", "starting_structure": "a calculated one from the Alexandria database"}, "ground_state": {"method": "r²SCAN+U", "program": "dft", "energy_above_hull_meV_per_atom": 0, "band_gap_eV": 0.0, "magnetic_order": "none"}, "notes_on_the_results": {"notes": ["The remaining notes are on the crystal's structure and ground state.", "The ground state's Fermi level lies about 0.5 eV above a gap of about 2.7 eV, with 1 electron between them for every 15 atoms.", "The crystal comes out as a metal with its U, which suits insulators: a U favours moments, and an order of charges or orbitals that would open a gap can be missed."]}, "run_times": {"this_property": ["HSE06 single point, 2 runs (15 atoms, 100 k-points): 22 to 25 s each on 16 vCPUs (AMD EPYC)."]}}